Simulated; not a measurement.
{"formula": "CsAu", "space_group": "Pm-3m", "property": "an insulator's band gap by Slater's half-occupation idea, a semilocal stand-in for GW", "method": {"name": "the DFT-1/2 method, starting from the crystal as relaxed in r²SCAN", "program": "VASP 6.6.1; Quantum ESPRESSO 7.5 for the free atoms' tabulated potentials", "run_in": "PBEsol-1/2", "in_general": "Ferreira, Marques and Teles's method (2008) adds to PBEsol the change in an atom's potential on losing half an electron, cut off to give the widest gap. It is self-consistent, without spin–orbit coupling. Against Tran and Blaha's measured gaps (2017), ours average 0.3 eV too wide for 32 semiconductors (at worst 1.0), and too narrow for five wide-gap oxides (0.5), seven wide-gap halides (1.0), and copper(I) oxide and halides (0.9). Quantum ESPRESSO's atomic code gives that change in the potential, and VASP the levels. Our own scripts trim the change, add it to the PAW data, choose the shells and radii, and find the band edges.", "caveats": ["Its base functional and its rule for d shells were kept here partly because the alternatives overshot measured gaps further, and this crystal may have been among those compared."]}, "structure": {"cell": {"a": 4.274}, "sites": [["Cs", "1a", 0, 0, 0], ["Au", "1b", 0.5, 0.5, 0.5]], "relaxed_in": "r²SCAN", "starting_structure": "a measured one from the Crystallography Open Database"}, "values": {"band_gap_in_PBEsol-1/2_in_eV": 2.38, "excess_of_the_least_direct_gap_over_the_band_gap_in_PBEsol-1/2_in_eV": 0.55}, "notes_on_the_results": {"notes": ["Band gap in PBEsol-1/2, by VASP, on the structure that r²SCAN gave: 2.38 eV, indirect, from R to X. The least direct gap is 2.93 eV, at R.", "In plain PBEsol, the valence top's projection on the atoms' orbitals is 96% Au s. Half an electron was taken from Au 6s.", "The radius was scanned on a coarser k-mesh, where plain PBEsol gives a gap of 0.90 eV. With Au 6s's potential cut off at 1.77, 2.07 and 2.42 Å, the gap is 2.13, 2.37 and 2.25 eV, so 2.13 Å was taken, at the peak of a curve through those.", "With the correction, the projection is 97% Au s at the valence top, and 49% Cs s, 41% Au p and 10% Cs d at the conduction bottom. Only 34% of the bottom projects on the atoms' orbitals, so much of it lies outside their spheres, which those shares don't show.", "Band gap in r²SCAN itself, by our DFT code in the ground state: 1.32 eV, indirect, from R to X."]}, "run_times": {"this_calculation": ["VASP, PBEsol-1/2 ground state and band-edge search, with the coarser runs that choose the correction (2 atoms, 108 k-points): 59 s on 16 vCPUs (AMD EPYC)."]}}